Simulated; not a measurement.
{"formula": "LiLu2Ir", "space_group": "Fm-3m", "property": "orbital make-up of the electronic states", "method": {"name": "r²SCAN, with Löwdin's projections of the states", "program": "our DFT code", "known_error": "In our tests on 61 crystals, our DFT code and VASP agreed within 0.05 eV on a centre and 1 point on a share nine times in ten, but another choice of orbitals often changes a share by 10 to 60% of itself, and typically moves a centre by 0.1 eV, or by 0.3 for an early metal's d and 0.7 for a metal's p."}, "notes": ["Our DFT code projects the states on free atoms' orbitals, made orthogonal by Löwdin's method, and our own script averages over energy, so counts and shares are approximate.", "A shell's centre is the mean energy of the middle 80% of its filled states, over all its element's atoms, and its marks are the means around their 10% and 90% points. Its count includes its share of the bonds, so a formally empty shell has one too.", "Energies are from the Fermi level, and states are counted down to −12 eV, or −17 for Lu 5d. A shell may have gaps between its marks, so its centre is a mean and needn't be a level. Weight in a distant band can pull a mark far out, and the centre too.", "Densities of states are of both spins, and are converged to about 5%, except beside narrow peaks and in dips. Those at the Fermi level are averaged over about 0.1 eV, so beside a steep edge they take in its tail.", "The rest of the states lies in shells that aren't named, such as most elements' outer s, or in no orbital, as between the atoms. Most metals' empty p shells aren't projected on, so their neighbours' counts and shares take in part of that weight.", "The d shell of Lu is wide enough to take in part of the neighbours' states, so its weight in the filled states and at the Fermi level can be too high.", "r²SCAN puts Lu's filled 4f levels too high, so their centre is too shallow.", "These states are calculated without spin–orbit coupling, which would split Ir 5d and Lu 4f."], "values": {"filled_shells": {"Lu 5d": {"electrons_per_atom": 2.2, "centre_eV": -2.15, "lower_mark_eV": -3.9, "upper_mark_eV": -0.3}, "Lu 4f": {"electrons_per_atom": 14.0, "centre_eV": -4.67, "lower_mark_eV": -4.7, "upper_mark_eV": -4.6}, "Ir 5d": {"electrons_per_atom": 8.0, "centre_eV": -2.72, "lower_mark_eV": -3.4, "upper_mark_eV": -2.0}}, "states_at_the_fermi_level_per_eV_per_atom": 0.44, "mean_states_per_eV_per_atom_in_ranges_from_the_fermi_level": {"−1.5 to 0 eV": 0.42, "−0.3 to 0 eV": 0.57, "0 to 0.3 eV": 0.39, "0 to 1.5 eV": 0.37}, "shares_at_the_fermi_level_percent": {"Lu 5d": 66, "Ir 5d": 7, "the rest": 27}, "states_at_the_fermi_level_per_eV_per_atom_of_its_element": {"Lu 5d": 0.58, "Lu 4f": 0.003, "Ir 5d": 0.13}}, "structure": {"cell": {"a": 6.763}, "sites": [["Li", "4a", 0, 0, 0], ["Lu", "8c", 0.25, 0.25, 0.25], ["Ir", "4b", 0.5, 0.5, 0.5]], "relaxed_in": "r²SCAN", "starting_structure": "a calculated one from the Materials Project"}, "ground_state": {"method": "r²SCAN", "program": "our DFT code", "energy_above_hull_meV_per_atom": 0, "magnetic_order": "none"}, "notes_on_the_results": {"notes": ["Within 1.5 eV of the Fermi level the density of states, per eV and atom and averaged over about 0.1 eV, is highest (0.78) at +0.85 eV. It stays above half of that from +0.48 to +0.97 eV. Within 1.5 eV of the Fermi level it is lowest (0.068) at −1.10 eV."]}, "run_times": {"this_property": ["Our DFT code, r²SCAN single point with density of states (4 atoms, 9×9×9 k-mesh, 17×17×17 k-mesh for the density of states): 27 s on 4 vCPUs (Intel Xeon)."]}}